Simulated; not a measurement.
{"material": "amorphous In₆₂Sn₃₈ oxide", "family": "amorphous oxide semiconductors", "design": {"base": "In", "second": "Sn", "second_percent": 38, "third": null, "third_percent": 0, "fourth": null, "fourth_percent": 0}, "nominal_atomic_percent": {"In": 23.05, "O": 62.83, "Sn": 14.13}, "method": "One cell of this glass, which learned potentials quenched from the melt and DFT then relaxed. One cell's values scatter about the glass's. Springs kept the hot anions from pairing. So fast a quench leaves more disorder than a real glass has, and the composition may really crystallise or unmix. VASP then calculated the cells in r²SCAN+rVV10 at one k-point, without spin. A cell counts as relaxed if no force is over 0.15 eV/Å. A learned potential proposes how the ions follow a strain or a field, and directions in which it slides are pinned. That can leave one cell's modulus a fifth too high. The moduli are Voigt's averages, an upper bound. Neighbours are counted within 1.32 times the cation's usual distance to its three nearest anions, and their means are over the cations. The mean bond length averages each kind of bond's median. The formation energy is from the elements' crystals and molecules, whose runs had their own cutoff and k-meshes, with no correction. The electrons' responses are plain r²SCAN's. The spectrum is of independent electrons on a finer mesh, with the empty bands raised by HSE06's shift. Tauc's line is fitted where α is 30,000 to 200,000 per cm, and no gap is given where it ends well below the cells' lowest transitions. The index is at 633 nm, from ε∞ in a finite field, with that spectrum's dispersion.", "check_against_measurements": {"summary": "Against measurements on dense films and bulk glasses of oxides and oxynitrides, this method's mean error, and its root-mean-square error in a change, were: density 1% low and 5% (45 cases); Young's modulus 18% low and 21% (29 cases); index 1% high and 3% (34 cases); dielectric constant κ 3% low and 37% (76 cases); Tauc gap 13% low and 23% (31 cases, and 1 with no value). Over amorphous materials of all sorts, they were 1% high and 2% for 50 bond lengths, and 1% high and 13% for 53 coordination numbers. No formation energy or thermal conductivity was compared.", "properties": {"density": {"bar": "met", "least_change_taken_as_resolved": "12%"}, "Young's modulus": {"bar": "missed, with an error in a change of 21% (23% among films), against a bar of 11% and 64% for predicting no change", "least_change_taken_as_resolved": "26%"}, "refractive index": {"bar": "missed, with an error in a change of 4.1% among films, against a bar of 3.5% and 19% for predicting no change", "least_change_taken_as_resolved": "7%"}, "dielectric constant κ": {"bar": "missed, with an error in a change of 37% (45% among films), against a bar of 15% and 90% for predicting no change", "least_change_taken_as_resolved": "57%"}, "mean bond length": {"bar": "missed, with an error in a change of 2.7% among films, against a bar of 2% and 22% for predicting no change", "least_change_taken_as_resolved": "4%"}, "mean coordination number": {"bar": "missed, with an error in a change of 13% (15% among films), against a bar of 10% and 69% for predicting no change", "least_change_taken_as_resolved": "17%"}}}, "atoms_in_the_cell": {"In": 24, "O": 64, "Sn": 14}, "density_g_per_cm3": 6.612, "youngs_modulus_gpa": 117.324, "mean_coordination": 5.711, "mean_bond_length_angstrom": 2.117, "formation_energy_ev_per_atom": -1.764, "bulk_modulus_gpa": 110.655, "shear_modulus_gpa": 44.331, "failures": [], "structure_from_the_learned_potential": {"cubic_cell_side_angstrom": 11.101, "positions_angstrom": {"In": [[10.375, 7.788, 4.799], [8.049, 10.015, 4.538], [1.717, 6.508, 3.275], [0.386, 2.471, 8.898], [6.788, 6.257, 3.896], [2.393, 8.263, 0.009], [5.717, 0.727, 3.665], [5.619, 2.692, 0.931], [2.407, 10.913, 9.112], [0.387, 1.568, 3.548], [1.822, 5.308, 9.363], [1.192, 4.56, 6.244], [8.587, 8.832, 7.54], [9.768, 11.085, 9.563], [7.567, 2.764, 9.529], [9.271, 5.613, 8.013], [7.626, 8.805, 10.612], [6.389, 3.984, 6.376], [0.606, 3.814, 1.246], [6.268, 6.09, 8.871], [3.223, 3.661, 3.463], [4.346, 5.904, 1.105], [5.106, 11.012, 10.46], [4.998, 8.892, 2.191]], "O": [[3.145, 7.624, 1.86], [5.748, 9.223, 0.253], [8.976, 10.334, 0.407], [3.591, 10.193, 3.107], [9.358, 1.901, 10.351], [7.981, 7.457, 8.988], [5.423, 5.301, 5.112], [10.627, 3.431, 2.962], [2.02, 6.355, 7.41], [10.233, 7.255, 7.047], [10.818, 6.439, 2.482], [6.971, 1.729, 2.405], [7.402, 5.618, 7.125], [7.618, 3.327, 0.571], [1.42, 9.293, 6.513], [2.8, 5.425, 4.909], [9.821, 0.851, 2.256], [1.621, 0.209, 4.891], [1.194, 8.31, 4.064], [9.683, 9.612, 5.835], [7.428, 2.55, 7.47], [7.944, 10.19, 9.008], [4.779, 4.135, 2.106], [5.496, 3.45, 9.949], [3.64, 1.421, 9.758], [8.11, 4.82, 9.573], [6.39, 9.917, 3.334], [0.654, 0.657, 9.937], [2.254, 3.639, 8.059], [4.587, 2.322, 6.828], [1.71, 0.952, 7.395], [10.648, 9.666, 8.257], [2.213, 4.931, 2.073], [3.144, 6.348, 10.529], [4.611, 0.917, 1.394], [6.937, 9.093, 6.209], [9.984, 1.186, 7.633], [2.148, 8.829, 9.142], [10.772, 4.149, 7.717], [1.242, 3.634, 10.448], [9.458, 9.076, 3.246], [0.309, 8.655, 0.634], [10.286, 1.065, 5.133], [8.599, 7.282, 0.615], [8.656, 6.605, 4.642], [8.501, 3.701, 5.149], [4.066, 10.684, 5.794], [3.035, 10.276, 0.116], [0.211, 6.727, 9.656], [4.545, 10.305, 8.544], [1.008, 10.786, 2.396], [0.061, 5.649, 4.867], [7.96, 5.1, 2.559], [3.995, 8.128, 5.455], [7.372, 0.784, 5.168], [4.151, 1.918, 4.178], [1.95, 2.182, 2.177], [10.041, 4.935, 0.397], [6.134, 6.035, 10.99], [4.974, 7.438, 7.755], [1.801, 2.885, 5.059], [5.622, 6.992, 2.478], [6.782, 1.104, 10.733], [4.747, 4.847, 7.754]], "Sn": [[3.066, 1.424, 5.852], [7.952, 5.289, 0.514], [3.998, 6.265, 6.371], [8.351, 1.372, 1.02], [8.746, 1.931, 6.073], [2.737, 0.364, 1.707], [2.613, 9.515, 4.792], [10.401, 10.021, 1.811], [10.533, 6.862, 0.521], [0.116, 10.927, 6.528], [5.09, 9.294, 6.936], [0.772, 8.006, 7.997], [9.574, 4.922, 3.787], [4.093, 3.003, 8.624]]}}, "structure_relaxed_by_dft": {"cubic_cell_side_angstrom": 11.097, "positions_angstrom": {"In": [[10.377, 7.789, 4.804], [8.046, 10.01, 4.534], [1.726, 6.515, 3.268], [0.387, 2.465, 8.894], [6.79, 6.248, 3.912], [2.395, 8.257, 0.003], [5.713, 0.733, 3.668], [5.621, 2.696, 0.936], [2.402, 10.906, 9.114], [0.387, 1.57, 3.549], [1.833, 5.308, 9.356], [1.186, 4.556, 6.236], [8.584, 8.82, 7.538], [9.759, 11.078, 9.564], [7.573, 2.771, 9.526], [9.237, 5.582, 7.959], [7.615, 8.792, 10.604], [6.335, 3.951, 6.372], [0.615, 3.801, 1.238], [6.248, 6.083, 8.875], [3.224, 3.667, 3.464], [4.356, 5.904, 1.117], [5.114, 11.014, 10.45], [4.998, 8.89, 2.193]], "O": [[3.146, 7.63, 1.855], [5.748, 9.229, 0.256], [8.968, 10.324, 0.41], [3.593, 10.197, 3.109], [9.372, 1.907, 10.358], [7.953, 7.449, 8.975], [5.399, 5.293, 5.106], [10.632, 3.433, 2.96], [2.017, 6.357, 7.401], [10.22, 7.241, 7.053], [10.824, 6.44, 2.48], [6.979, 1.719, 2.411], [7.358, 5.584, 7.112], [7.623, 3.329, 0.581], [1.404, 9.281, 6.502], [2.792, 5.423, 4.903], [9.82, 0.854, 2.259], [1.617, 0.209, 4.885], [1.191, 8.316, 4.05], [9.677, 9.616, 5.836], [7.42, 2.546, 7.47], [7.934, 10.183, 8.998], [4.785, 4.133, 2.116], [5.49, 3.46, 9.948], [3.637, 1.424, 9.753], [8.121, 4.819, 9.565], [6.395, 9.922, 3.323], [0.653, 0.652, 9.941], [2.24, 3.627, 8.045], [4.589, 2.328, 6.831], [1.703, 0.948, 7.394], [10.646, 9.657, 8.264], [2.213, 4.932, 2.068], [3.16, 6.335, 10.527], [4.616, 0.917, 1.397], [6.934, 9.089, 6.201], [9.97, 1.181, 7.638], [2.155, 8.822, 9.133], [10.751, 4.129, 7.695], [1.253, 3.631, 10.436], [9.461, 9.072, 3.249], [0.312, 8.657, 0.634], [10.281, 1.067, 5.135], [8.61, 7.283, 0.601], [8.657, 6.609, 4.654], [8.526, 3.706, 5.155], [4.065, 10.686, 5.796], [3.036, 10.272, 0.113], [0.24, 6.733, 9.667], [4.545, 10.3, 8.542], [1.009, 10.784, 2.388], [0.063, 5.656, 4.867], [7.97, 5.112, 2.561], [3.987, 8.127, 5.447], [7.37, 0.787, 5.17], [4.152, 1.928, 4.185], [1.959, 2.185, 2.173], [10.047, 4.931, 0.399], [6.137, 6.036, 10.999], [4.976, 7.44, 7.742], [1.793, 2.881, 5.055], [5.619, 6.991, 2.5], [6.792, 1.105, 10.727], [4.711, 4.853, 7.76]], "Sn": [[3.061, 1.424, 5.849], [7.96, 5.291, 0.512], [3.984, 6.268, 6.364], [8.354, 1.376, 1.02], [8.743, 1.935, 6.074], [2.741, 0.363, 1.704], [2.609, 9.513, 4.787], [10.396, 10.018, 1.811], [10.542, 6.858, 0.524], [0.111, 10.923, 6.527], [5.093, 9.297, 6.931], [0.768, 8.0, 7.998], [9.58, 4.925, 3.787], [4.082, 3.009, 8.63]]}}, "run_times": ["melt and quench on the learned potential PET-MAD-S 1.6 (with VASP's single points, to correct its pressure), 6 runs (97 to 102 atoms): 2,914 to 6,738 s each on 16 vCPUs (AMD EPYC).", "r²SCAN+rVV10 relaxation in VASP, 6 runs (97 to 102 atoms): 578 to 2,314 s each on 16 vCPUs (AMD EPYC).", "r²SCAN response to a field in VASP, 4 runs (97 to 102 atoms): 1,902 to 4,080 s each on 16 vCPUs (AMD EPYC, Intel Xeon).", "r²SCAN+rVV10 force constants in VASP, 4 runs (97 to 102 atoms): 699 to 1,230 s each on 16 vCPUs (AMD EPYC).", "r²SCAN+rVV10 elastic constants in VASP, 6 runs (97 to 102 atoms): 1,122 to 2,299 s each on 16 vCPUs (AMD EPYC, Intel Xeon).", "HSE06 levels in VASP, 4 runs (97 to 102 atoms): 212 to 352 s each on 16 vCPUs (AMD EPYC, Intel Xeon).", "r²SCAN optical spectrum in VASP, 4 runs (97 to 102 atoms): 1,245 to 2,155 s each on 16 vCPUs (AMD EPYC, Intel Xeon)."]}